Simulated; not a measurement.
{"formula": "RbSc(SeO3)2", "space_group": "P6_3mc", "property": "relaxed structure and formation energy", "method": {"name": "r²SCAN", "program": "dft", "known_error": "On oxides and halides in our tests, it missed measured formation enthalpies by 0.07 eV per atom and volumes by 1% on average. Its competing phases and elements may have used any of our builds. Put on one zero, their energies agreed within 0.13 meV per atom in nine of ten, but about one magnetic run in fifty ended in another state."}, "notes": ["A learned potential took the relaxation's first steps, and DFT finished it. No distortion of lower symmetry was looked for, except any that an order of spins or orbitals brings, so the crystal may be unstable against one.", "The hull is built from a list of measured and predicted phases of these elements, in the same method. Most of those were relaxed by a learned potential and then loosely by DFT, which in a few left the potential's cell as it was.", "In our tests the cohesive energies of 22 transition metals missed by 0.4 eV per atom on average, and a compound carries its elements' errors in proportion.", "A label such as Se1 counts that element's sites, in the structure's order.", "The formation energy is relative to bcc Rb, hcp Sc (ferromagnetic in r²SCAN, unlike the real metal; the moments lower that metal by about 40 meV per Sc atom), trigonal Se and O₂ molecules.", "Our list of phases has no other structure of this formula, so none was compared.", "The gap in r²SCAN is typically 20 to 30% too narrow, by our tests."], "structure": {"cell": {"a": 5.622, "c": 12.263}, "sites": [["Rb", "2b", "1/3", "2/3", 0], ["Sc", "2b", "1/3", "2/3", 0.3092], ["Se", "2a", 0, 0, 0.3441], ["Se", "2b", "1/3", "2/3", 0.6527], ["O", "6c", 0.1559, 0.8441, 0.4084], ["O", "6c", 0.4904, 0.5096, 0.7119]], "relaxed_in": "r²SCAN", "before_relaxation": {"source": "a measured one from the Crystallography Open Database", "space_group": "P6_3mc", "cell": {"a": 5.593, "c": 12.233}, "sites": [["Rb", "2b", "1/3", "2/3", 0], ["Sc", "2b", "1/3", "2/3", 0.31], ["Se", "2a", 0, 0, 0.346], ["Se", "2b", "1/3", "2/3", 0.6551], ["O", "6c", 0.1559, 0.8441, 0.4097], ["O", "6c", 0.4894, 0.5106, 0.7129]]}}, "values": {"formation_energy_eV_per_atom": -1.889, "energy_above_hull_meV_per_atom": 0, "cohesive_energy_eV_per_atom": 4.58, "band_gap_eV": 4.72, "gap_is_direct": false, "least_direct_gap_eV": 4.73, "density_g_per_cm3": 3.8, "volume_Å3_per_atom": 16.78, "magnetic_order": "none", "dimensions_of_bonding": 3, "is_polar": true, "nearest_neighbours_Å": {"Se–O": 1.69, "Sc–O": 2.09, "Rb–O": 3.03}, "neighbours": {"Rb": "9 O (6 at 3.03 and 3 at 3.11 Å)", "Sc": "6 O (3 at 2.09 and 3 at 2.11 Å) [ScO₆ octahedron]", "Se1": "3 O at 1.71 Å [SeO₃ trigonal pyramid]", "Se2": "3 O at 1.69 Å [SeO₃ trigonal pyramid]", "O1": "1 Se at 1.71 Å, 1 Sc at 2.11 Å (Se–O–Sc 117°) and 2 Rb at 3.03 Å", "O2": "1 Se at 1.69 Å, 1 Sc at 2.09 Å (Se–O–Sc 171°) and 1 Rb at 3.11 Å"}, "shortest_distances_of_other_pairs_Å": {"Rb–Sc": 3.79}, "lowest_mixture_of_other_formulas": [{"formula": "Sc2(SeO3)3", "space_group": "P6_3/m", "share_of_atoms": 0.525, "formation_energy_eV_per_atom": -1.937, "structure_is_from": "the Materials Project"}, {"formula": "Rb2SeO4", "space_group": "Pnma", "share_of_atoms": 0.35, "formation_energy_eV_per_atom": -1.547, "structure_is_from": "the Materials Project"}, {"formula": "Sc2O2(SeO3)", "space_group": "P2_1/c", "share_of_atoms": 0.1, "formation_energy_eV_per_atom": -2.751, "structure_is_from": "OQMD"}, {"formula": "Se", "share_of_atoms": 0.025}], "energy_above_that_mixture_meV_per_atom": -55}, "measured": ["Measured at 298 K: a = 5.593 Å and c = 12.233 Å (Song and Ok, Inorganic Chemistry, 2015; COD 4342920). The relaxed volume is 1.3% larger. In the measured cell, the relaxed fractional coordinates put every atom within 0.02 Å of its measured place.", "Measured: optical gap 4.9 eV (298 K, UV-vis diffuse reflectance).", "Measured: volume 16.57 Å³/atom (298 K, diffraction)."], "notes_on_the_results": {"notes": ["Through its 6 O, Sc shares corners with 6 Se. Through its 3 O, each Se shares corners with 3 Sc. That count leaves out Rb.", "The relaxed crystal is itself among the listed phases, and the Materials Project or the COD lists a sample in its space group.", "No moments survive from a start with parallel spins.", "The band gap is indirect, from a point near k = (0.12, 0, 0) to Γ. At their nearest, the two edges' k-points lie 0.16 Å⁻¹ apart. The least direct gap lies at Γ. Here k is in the reciprocal axes of the conventional cell."]}, "run_times": {"relaxation_and_ground_state": ["r²SCAN single point, 2 runs (20 atoms): 12 s (147 k-points) and 14 s (32 k-points, spin-polarised) on 4 vCPUs (AMD EPYC).", "r²SCAN relaxation (20 atoms, 32 k-points, 5 steps): 11 s on 4 vCPUs (AMD EPYC).", "r²SCAN single point with band energies (20 atoms, 32 k-points, bands at 37 k-points): 12 s on 16 vCPUs (Intel Xeon).", "r²SCAN single point with band energies (20 atoms, 32 k-points, bands at 13 k-points): 14 s on 4 vCPUs (AMD EPYC).", "Together these used 6.6 vCPU-minutes."]}}